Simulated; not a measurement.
{"formula": "MgV2Te2O10", "space_group": "P-1", "property": "refractive index and optical absorption", "method": {"name": "r²SCAN by independent particles, moved to HSE06's gap, without excitons, local fields, phonons or spin–orbit coupling", "program": "dft", "known_error": "In our tests on 54 crystals with direct gaps over 1.2 eV, it missed the refractive index measured below the gap by 3% on average, while Abbe numbers were about a quarter too high, and absorption near the edge was often only half the measured."}, "notes": ["If p, d or f levels of Te form a band edge, spin–orbit coupling mixes them, which can brighten a weak or forbidden transition, though not one that parity forbids, and can shrink the spread between polarisations.", "The onsets share the error of HSE06's gap. In our tests on 25 oxides of early transition metals to which it gave 2 to 4 eV, HSE06 missed the measured gap, mostly an edge of absorption, by 0.4 eV on average, and was usually too wide.", "Coordinates of k are in the reciprocal axes of the conventional cell.", "The remaining notes are on the crystal's structure and ground state.", "In our tests on thirteen oxides of pentavalent V, the gap in r²SCAN was from 13% narrower than the measured one to 30% wider, and more often wider."], "values": {"refractive_index_at_long_wavelengths": 2.29, "electronic_permittivity": 5.25, "refractive_index_at_589_nm": 2.41, "refractive_index_at_589_nm_by_polarisation": {"at 33° from a": 2.26, "at 55° from c": 2.39, "at 33° from b": 2.57}, "birefringence_at_long_wavelengths": 0.238, "birefringence_at_589_nm": 0.309, "abbe_number": 13, "onset_of_direct_absorption_at_1_per_μm_eV": 3.35, "onset_above_band_gap_eV": 0.19, "onset_of_direct_absorption_at_10_per_μm_eV": 3.55, "direct_absorption_at_589_nm_per_μm": 0, "efficiency_of_an_ideal_solar_cell_0.5_μm_thick_by_direct_absorption_percent": 1.9}, "structure": {"cell": {"a": 4.825, "b": 6.377, "c": 6.604, "alpha": 84.57, "beta": 69.7, "gamma": 72.53}, "sites": [["Mg", "1a", 0, 0, 0], ["V", "2i", 0.3579, 0.8892, 0.3682], ["Te", "2i", 0.2834, 0.4092, 0.2224], ["O", "2i", 0.0477, 0.0277, 0.2938], ["O", "2i", 0.2864, 0.6171, 0.4089], ["O", "2i", 0.2986, 0.6696, 0.9606], ["O", "2i", 0.3481, 0.1531, 0.8585], ["O", "2i", 0.4048, 0.1762, 0.4249]], "relaxed_in": "r²SCAN", "starting_structure": "a calculated one from the Open Quantum Materials Database"}, "ground_state": {"method": "r²SCAN", "program": "dft", "energy_above_hull_meV_per_atom": 0, "magnetic_order": "none"}, "notes_on_the_results": {"notes": ["Every transition is moved up by 0.99 eV, which makes the least direct gap 3.33 eV, as in HSE06. The band gap in HSE06 is 3.16 eV, and without phonons nothing is absorbed between the two.", "The transition across r²SCAN's least direct gap, at a point near k = (0.18, 0.06, 0.04), is weak: its Kane energy 2|p|²/m is 0.04 eV, as a mean over polarisations. The first transition at that point whose mean Kane energy is 1 eV or more lies 2.95 eV higher.", "Some polarisation reaches 1 per μm at 3.33 eV, and at 3.64 eV all of them do, a spread of 0.31 eV. The first polarisation lies at 7° from b and the last at 53° from c, 89° apart.", "Up to 10 eV, the mean ε₂, smoothed by 0.1 eV, has peaks of 5.3 at 5.1 eV and 6.6 at 7.5 eV.", "Sunlight (AM1.5G) offers 1.2 mA/cm² above the band gap of 3.16 eV, of which a film 500 nm thick on a mirror, with no reflection at its front, absorbs 0.7 by direct transitions. With only the radiative loss of a perfect absorber with that gap, a film's efficiency would be 1.9%."]}, "run_times": {"this_property": ["HSE06 single point with band energies (15 atoms, 60 k-points, bands at 10 k-points): 32 s on 16 vCPUs (Intel Xeon).", "r²SCAN single point with independent-particle optics (15 atoms, 120 k-points, 116 bands, k·p interpolation between the k-points): 72 s on 16 vCPUs (AMD EPYC).", "r²SCAN single point with independent-particle optics (15 atoms, 120 k-points, 1 k-point for the optics, 32 empty bands): 7 s on 16 vCPUs (AMD EPYC).", "Together these used 30 vCPU-minutes."]}}